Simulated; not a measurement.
{"formula": "NaH3Se2O6", "space_group": "P2_1/c", "property": "electronic permittivity and Born charges", "method": {"name": "HSE06 perturbation theory, with the ions held, on the structure from r²SCAN", "program": "dft", "known_error": "In our tests of HSE06 on 19 crystals without moments, the electronic permittivity was typically 2% from the measured one, and at worst 35% too low, but no tested crystal was molecular or hydrogen-bonded."}, "notes": ["The indices and the reflectance, at normal incidence, hold well below the gap and above the vibrations, and the polarisability is by Clausius and Mossotti's relation. A single permittivity is a mean over directions, and the single index and the reflectance follow from the mean electronic permittivity. The principal indices are listed lowest first, and the birefringence is their spread.", "Tensors have x along a and y in the plane of a and b, and a Born tensor is that of the atom at its site's listed position, with a row for each direction of the field. An element's sites are numbered in the structure's order.", "The remaining notes are on the crystal's structure and ground state.", "The gap in r²SCAN is typically 20 to 30% too narrow, by our tests."], "caution": "Some of these results are doubtful; see the notes after them.", "values": {"electronic_permittivity": 2.71, "refractive_index": 1.65, "principal_refractive_indices": [1.618, 1.647, 1.67], "birefringence": 0.052, "reflectance_below_the_gap": 0.059, "electronic_polarisability_Å3_per_formula_unit": 12.4, "electronic_permittivity_tensor": [[2.66, 0, -0.08], [0, 2.71, 0], [-0.08, 0, 2.74]], "born_charges_e": [{"site": "Na", "mean": 1.17, "tensor": [[1.11, -0.05, 0.12], [0.04, 1.13, 0.24], [-0.06, 0.09, 1.25]]}, {"site": "H1", "mean": 1.29, "tensor": [[1.41, -1.42, -0.69], [-0.83, 1.37, 0.64], [-0.94, 1.41, 1.08]]}, {"site": "H2", "mean": 0.78, "tensor": [[0.68, -0.45, 0.11], [-0.77, 1.21, -0.39], [0.36, -0.58, 0.44]]}, {"site": "Se", "mean": 2.53, "tensor": [[2.52, 0.4, -0.19], [0.65, 2.27, 0.08], [-0.26, -0.07, 2.81]]}, {"site": "O1", "mean": -1.36, "tensor": [[-1.17, 0.09, -0.34], [0.49, -1.26, 0.33], [-0.81, 0.08, -1.66]]}, {"site": "O2", "mean": -1.72, "tensor": [[-2.05, -0.45, 0.81], [-0.66, -1.22, 0.57], [1.29, 0.57, -1.88]]}, {"site": "O3", "mean": -1.46, "tensor": [[-1.24, 0.57, -0.11], [-0.01, -2.26, -0.1], [-0.06, -0.33, -0.87]]}]}, "structure": {"cell": {"a": 4.338, "b": 6.266, "c": 11.144, "beta": 109.01}, "sites": [["Na", "2a", 0, 0, 0], ["H", "2c", 0, 0, 0.5], ["H", "4e", 0.1904, 0.0628, 0.8099], ["Se", "4e", 0.3067, 0.6378, 0.8476], ["O", "4e", 0.0264, 0.1835, 0.7946], ["O", "4e", 0.1108, 0.6485, 0.9588], ["O", "4e", 0.4555, 0.6161, 0.361]], "relaxed_in": "r²SCAN", "starting_structure": "a calculated one from the Materials Project"}, "ground_state": {"method": "r²SCAN", "program": "dft", "energy_above_hull_meV_per_atom": 28, "magnetic_order": "none"}, "notes_on_the_results": {"notes": ["The structure's stability wasn't tested in HSE06. In r²SCAN a vibration at Γ is imaginary, at 760i cm⁻¹.", "The remaining notes are on the crystal's structure and ground state.", "The crystal lies 28 meV per atom above another structure of this formula, one from the Materials Project in space group Pc."]}, "run_times": {"this_property": ["HSE06 single point (24 atoms, 12 k-points): 15 s on 16 vCPUs (Intel Xeon).", "HSE06 DFPT permittivity and Born charges with their ground state (24 atoms, 12 k-points, further k-points of its own for the field's response): 87 s on 16 vCPUs (Intel Xeon).", "Together these used 27 vCPU-minutes."]}}